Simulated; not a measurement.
{"formula": "WMnB", "space_group": "C2/m", "property": "Bader charges", "method": {"name": "r²SCAN, with Bader's analysis of the density", "program": "our DFT code", "known_error": "In our tests on over 100 crystals, our DFT code's and VASP's mean charges of an element differed by 0.01 e in the median, and by about 0.3 e at most, in perchlorates, where our DFT code's match a calculation with all the electrons."}, "notes": ["A Bader charge is not an oxidation state: in a salt it's usually smaller, and in an alloy it also counts how the atoms share the space.", "Our own script averages the atoms' charges, and gives any maximum of the density on a bond between two like atoms of a non-metal or metalloid to those atoms.", "Electrons between the atoms, as in an electride, count as an atom's unless the density has a maximum there.", "The values leave out spin–orbit coupling.", "The remaining notes are on the crystal's structure and ground state.", "r²SCAN can give a metal moments that are too large, or that the real one lacks, and can choose the wrong order."], "caution": "The crystal's structure or ground state is in some doubt; see the notes after the results.", "values": {"mean_charges_e": {"W": 0.51, "Mn": 0.33, "B": -0.84}, "mean_basin_volumes_Å3": {"W": 14.7, "Mn": 10.7, "B": 8.0}}, "structure": {"cell": {"a": 10.077, "b": 3.077, "c": 4.355, "beta": 98.69}, "sites": [["W", "4i", 0.1434, 0, 0.3446], ["Mn", "4i", 0.4204, 0, 0.2017], ["B", "4i", 0.2322, 0, 0.8816]], "relaxed_in": "r²SCAN", "starting_structure": "a calculated one from the Alexandria database"}, "ground_state": {"method": "r²SCAN", "program": "our DFT code", "energy_above_hull_meV_per_atom": 124, "magnetic_order": "antiferromagnetic"}, "notes_on_the_results": {"notes": ["The remaining notes are on the crystal's structure and ground state.", "Another structure of this formula, one built by analogy with a form of WFeB, in space group Pnma, lies 120 meV per atom below the crystal."]}, "run_times": {"this_property": ["Our DFT code, r²SCAN single point with Bader charges (12 atoms, 735 k-points, spin-polarised): 54 s on 16 vCPUs (Intel Xeon)."]}}